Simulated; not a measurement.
{"material": "amorphous SiO₂/largely crystalline HfO₂ with an oxide layer of 75% Rb and 25% Mg", "family": "dipole layers between amorphous silica and largely crystalline hafnia", "design": {"dopant": "Rb", "codopant": "Mg", "share": 25}, "added_cations_1e14_per_cm2": {"Mg": 1.81, "Rb": 5.44}, "method": "Learned potentials made this structure. NEP89 quenched the two films, and PET-MAD relaxed them, and then, with every mass set to 25 u, melted the middle of the stack at 5000 K, held it at 3200 K for 4.5 ps, cooled it to 1400 K in 9 ps and then to 100 K, and relaxed it. r²SCAN at 500 eV (PAW, Γ point, dipole correction) then relaxed it for up to 12 steps, towards 0.12 eV/Å. Atoms tagged 0 stayed where the potentials put them, and those tagged 2 moved as one body. The undoped stacks' and crystalline oxides' values were calculated beforehand in the DFT code, with the same PAW files. A threshold shift is the vacuum step of a blank, which is the same stack with a layer of HfO₂, less this stack's.", "check_against_measurements": "This method missed its check: for six elements, differences between mean shifts were 0.32 V off, where 0.25 was allowed and predicting no change gives 0.44. That supports a large change's direction, and not its size. The other quantities are unchecked. No measured shift was compared for Rb.", "limits": "There is no silicon channel, gate metal or fixed charge, and the layer was put at the interface by hand. The potentials have no explicit long-range electrostatics. PET-MAD's energies favour large dipoles more than r²SCAN's do, so it probably exaggerates differences between layers. The slab's free faces can set its gap. The melt's height is fixed by an assumed volume for each oxide, which the added thickness mostly repeats.", "note": "This is one small glass. Its step scatters from glass to glass by 0.6 to 1.2 V, depending on the layer, so only the mean of many is a prediction. A state's shares are as the DFT code divides it among the atoms, and another division would give other shares.", "zero_of_the_shifts": "The blank only adds HfO₂ to HfO₂, which should shift nothing, yet its vacuum step lies 0.26 ± 0.05 V from that of the stack with no layer, for an unknown cause. So the zero of these shifts is unsure by about that much, and those from the blank were mostly more negative than the measured ones.", "threshold_shift_of_all_cells_V": {"mean": -1.719, "standard_error": 0.12, "cells": 122, "mean_from_the_stack_with_no_layer": -1.463}, "r2SCAN": {"vacuum_step_hafnia_less_silica_eV": 1.387, "slab_gap_eV": 1.51, "highest_filled_state_shares": {"O": 0.9, "Si": 0.0, "Hf": 0.06, "Mg": 0.0, "Rb": 0.03}, "lowest_empty_state_shares": {"O": 0.54, "Si": 0.44, "Hf": 0.0, "Mg": 0.0, "Rb": 0.02}, "threshold_shift_V": -2.849, "largest_force_left_eV_per_angstrom": 1.005, "dopants": {"Mg": {"effective_coordination_number": 3.63, "oxygen_bond_angstrom": 1.928, "share_of_its_oxygens_on_Si": 0.43, "share_of_its_oxygens_on_Hf": 0.71}, "Rb": {"effective_coordination_number": 5.1, "oxygen_bond_angstrom": 2.857, "share_of_its_oxygens_on_Si": 0.64, "share_of_its_oxygens_on_Hf": 0.44}}, "Si_O_Si_bridges": 44, "oxygens_on_one_Si": 7, "O_O_bonds": 0}, "structure_from_the_learned_potentials": {"cell_angstrom": [10.5, 10.5, 29.0], "elements": "O Si O O O O O O O O O O O Si Si Si O O Si Si O O O O Si Si O Si Si O Si O Si O O O O Si O Si Si O O O Si O O O O O Si O O O O O O O Si O Si O Si O O Si Si Si Si O O O Hf O O Hf Hf O O O O O O O O O O O O Hf O O O Hf O Hf O O O O O O Hf O Hf O O Hf Hf Hf O O Hf O O O Hf Hf O O O O Hf O Hf Hf O Hf O Hf O Hf O O Hf Hf O O O Hf O O O Hf Mg Rb Rb Rb O Mg Rb O O Rb Rb O O", "tags": "0110011100010000110011011111000110010011100000101001011000011110001100111112112222211121222111121121222111221121222211221121212211222112221112121111111111111", "positions_angstrom": [[9.02, 7.674, 6.032], [9.23, 0.543, 12.476], [4.629, 6.64, 12.563], [6.569, 7.898, 8.642], [5.704, 0.952, 7.684], [3.189, 8.604, 13.502], [7.17, 5.87, 12.707], [2.455, 0.953, 10.29], [7.184, 9.766, 6.095], [5.627, 4.313, 5.466], [6.888, 3.154, 7.351], [10.124, 4.43, 12.301], [9.786, 10.264, 5.992], [10.114, 6.482, 6.37], [3.222, 9.884, 6.313], [6.782, 3.162, 5.723], [10.139, 9.807, 11.891], [1.239, 8.75, 15.452], [4.653, 4.762, 6.732], [9.652, 3.538, 6.007], [5.664, 6.046, 10.32], [0.747, 8.429, 9.98], [3.261, 10.345, 7.865], [5.701, 2.808, 9.708], [5.836, 5.707, 11.945], [1.94, 7.296, 9.924], [3.165, 7.956, 10.801], [10.041, 8.394, 11.11], [9.175, 4.836, 8.629], [6.327, 1.685, 5.232], [5.993, 0.391, 6.16], [6.836, 10.129, 10.001], [4.034, 8.096, 12.224], [0.166, 2.249, 5.865], [3.303, 5.57, 6.308], [10.245, 7.148, 12.113], [5.41, 5.811, 7.698], [2.508, 6.942, 6.724], [5.23, 9.251, 11.962], [6.12, 2.887, 11.286], [7.663, 8.903, 9.307], [2.224, 7.022, 8.317], [3.272, 8.268, 6.232], [9.987, 6.098, 7.962], [8.67, 9.215, 6.523], [1.891, 0.118, 5.691], [8.57, 8.217, 10.454], [4.352, 3.371, 7.569], [7.666, 3.273, 11.459], [10.084, 5.055, 5.56], [0.534, 0.724, 6.395], [9.705, 4.072, 9.932], [1.067, 7.062, 6.013], [9.693, 1.847, 11.552], [5.265, 4.078, 11.966], [8.748, 9.251, 8.144], [8.274, 3.358, 5.151], [9.363, 3.619, 7.59], [5.638, 2.512, 8.157], [5.687, 1.387, 11.777], [6.319, 10.383, 11.539], [3.174, 10.388, 15.466], [0.649, 5.757, 12.168], [4.597, 10.316, 5.592], [0.81, 0.624, 8.024], [6.348, 6.304, 8.898], [9.278, 3.424, 11.356], [2.828, 8.823, 15.165], [2.168, 0.381, 8.914], [7.698, 5.417, 8.893], [7.682, 10.466, 12.426], [1.381, 5.926, 10.617], [0.315, 7.576, 18.568], [9.118, 3.411, 18.249], [7.31, 8.946, 20.195], [2.065, 0.789, 23.416], [2.114, 10.27, 19.737], [7.351, 6.139, 19.754], [3.814, 7.188, 23.848], [3.814, 9.995, 23.789], [7.313, 9.997, 23.796], [7.316, 1.938, 23.847], [3.815, 4.746, 23.794], [3.851, 0.931, 20.124], [7.267, 3.644, 20.122], [3.808, 6.195, 19.86], [9.055, 4.792, 21.84], [1.908, 9.056, 18.155], [9.064, 7.513, 22.033], [9.064, 0.791, 23.419], [5.563, 10.04, 21.835], [2.007, 6.486, 18.119], [3.694, 7.829, 16.147], [5.61, 10.261, 19.673], [0.343, 8.857, 20.219], [2.065, 6.04, 23.421], [9.162, 8.93, 18.173], [5.581, 8.954, 18.195], [9.054, 10.041, 21.835], [9.231, 6.345, 18.066], [7.313, 4.748, 23.802], [5.564, 4.792, 21.839], [5.566, 0.79, 23.42], [5.446, 3.73, 18.142], [5.585, 5.127, 19.664], [3.782, 8.904, 20.062], [3.815, 1.936, 23.846], [0.316, 3.376, 22.321], [0.475, 2.434, 18.402], [2.076, 5.096, 19.712], [2.062, 4.788, 21.838], [5.42, 1.205, 18.164], [3.817, 8.626, 22.318], [2.066, 2.261, 22.029], [5.565, 7.513, 22.035], [2.062, 10.036, 21.833], [3.86, 7.651, 18.25], [9.058, 4.969, 19.652], [0.313, 9.995, 23.786], [0.316, 7.188, 23.846], [0.197, 0.87, 19.654], [7.5, 2.128, 16.35], [0.315, 8.625, 22.317], [7.552, 0.882, 19.4], [7.315, 3.381, 22.323], [9.054, 10.108, 19.763], [7.316, 7.189, 23.849], [3.816, 3.377, 22.32], [0.375, 3.646, 20.175], [7.125, 2.492, 18.222], [0.317, 1.936, 23.845], [9.064, 6.042, 23.424], [5.567, 2.263, 22.035], [5.495, 6.428, 18.032], [7.339, 7.615, 18.128], [5.566, 6.041, 23.424], [9.065, 2.265, 22.032], [0.314, 4.746, 23.792], [7.315, 7.665, 16.274], [3.841, 2.37, 18.693], [3.8, 3.67, 20.222], [2.065, 7.51, 22.031], [2.134, 3.696, 18.169], [7.314, 8.63, 22.32], [1.542, 10.459, 16.637], [6.538, 5.255, 15.402], [2.923, 3.737, 10.358], [2.044, 0.823, 13.096], [9.588, 0.852, 13.973], [9.133, 1.588, 15.632], [2.547, 5.259, 15.678], [2.272, 1.169, 18.175], [0.315, 6.164, 20.028], [9.311, 7.977, 14.62], [5.925, 10.133, 15.682], [0.15, 1.416, 16.708], [1.714, 5.64, 13.277]]}, "structure_after_r2SCAN": {"cell_angstrom": [10.5, 10.5, 29.0], "elements": "O Si O O O O O O O O O O O Si Si Si O O Si Si O O O O Si Si O Si Si O Si O Si O O O O Si O Si Si O O O Si O O O O O Si O O O O O O O Si O Si O Si O O Si Si Si Si O O O Hf O O Hf Hf O O O O O O O O O O O O Hf O O O Hf O Hf O O O O O O Hf O Hf O O Hf Hf Hf O O Hf O O O Hf Hf O O O O Hf O Hf Hf O Hf O Hf O Hf O O Hf Hf O O O Hf O O O Hf Mg Rb Rb Rb O Mg Rb O O Rb Rb O O", "tags": "0110011100010000110011011111000110010011100000101001011000011110001100111112112222211121222111121121222111221121222211221121212211222112221112121111111111111", "positions_angstrom": [[9.02, 7.674, 6.032], [9.38, 0.548, 12.486], [4.783, 6.638, 12.598], [6.569, 7.898, 8.642], [5.704, 0.952, 7.684], [3.375, 8.66, 13.459], [7.389, 5.925, 12.347], [2.487, 0.96, 10.276], [7.184, 9.766, 6.095], [5.627, 4.313, 5.466], [6.888, 3.154, 7.351], [10.216, 4.38, 12.281], [9.786, 10.264, 5.992], [10.114, 6.482, 6.37], [3.222, 9.884, 6.313], [6.782, 3.162, 5.723], [10.209, 9.764, 11.89], [2.096, 9.106, 15.721], [4.653, 4.762, 6.732], [9.652, 3.538, 6.007], [5.573, 5.991, 10.263], [0.82, 8.411, 10.004], [3.261, 10.345, 7.865], [5.672, 2.814, 9.709], [5.925, 5.689, 11.871], [2.009, 7.277, 9.939], [3.263, 7.908, 10.806], [10.083, 8.364, 11.105], [9.175, 4.836, 8.629], [6.327, 1.685, 5.232], [5.993, 0.391, 6.16], [6.953, 10.156, 9.998], [4.194, 8.095, 12.194], [0.166, 2.249, 5.865], [3.303, 5.57, 6.308], [10.294, 7.099, 12.073], [5.41, 5.811, 7.698], [2.508, 6.942, 6.724], [5.404, 9.204, 11.889], [6.191, 2.862, 11.271], [7.693, 8.879, 9.318], [2.224, 7.022, 8.317], [3.272, 8.268, 6.232], [9.987, 6.098, 7.962], [8.67, 9.215, 6.523], [1.891, 0.118, 5.691], [8.626, 8.174, 10.426], [4.352, 3.371, 7.569], [7.747, 3.194, 11.37], [10.084, 5.055, 5.56], [0.534, 0.724, 6.395], [9.749, 4.094, 9.918], [1.067, 7.062, 6.013], [9.808, 1.825, 11.488], [5.389, 4.063, 12.009], [8.748, 9.251, 8.144], [8.274, 3.358, 5.151], [9.363, 3.619, 7.59], [5.638, 2.512, 8.157], [5.757, 1.369, 11.763], [6.452, 10.394, 11.546], [3.847, 10.816, 14.969], [0.702, 5.725, 12.142], [4.597, 10.316, 5.592], [0.81, 0.624, 8.024], [6.348, 6.304, 8.898], [9.352, 3.393, 11.331], [3.575, 9.235, 15.082], [2.168, 0.381, 8.914], [7.698, 5.417, 8.893], [7.81, 10.544, 12.43], [1.448, 5.891, 10.594], [1.51, 8.471, 18.082], [10.291, 4.282, 17.861], [8.495, 9.806, 19.805], [3.256, 1.666, 23.055], [3.304, 11.16, 19.409], [8.553, 7.013, 19.398], [5.006, 8.065, 23.486], [5.005, 10.872, 23.427], [8.504, 10.874, 23.435], [8.507, 2.815, 23.485], [5.006, 5.623, 23.432], [5.014, 1.818, 19.779], [8.441, 4.519, 19.752], [4.992, 7.059, 19.568], [10.246, 5.669, 21.479], [3.217, 9.934, 17.838], [10.255, 8.39, 21.671], [10.255, 1.668, 23.057], [6.754, 10.917, 21.473], [3.221, 7.321, 17.804], [4.727, 8.443, 15.839], [6.786, 11.133, 19.328], [1.534, 9.727, 19.811], [3.256, 6.917, 23.059], [10.34, 9.851, 17.771], [6.71, 9.823, 17.858], [10.245, 10.918, 21.473], [10.389, 7.236, 17.644], [8.504, 5.625, 23.44], [6.755, 5.669, 21.478], [6.757, 1.668, 23.059], [6.606, 4.6, 17.772], [6.783, 5.975, 19.328], [4.982, 9.782, 19.759], [5.006, 2.813, 23.485], [1.507, 4.254, 21.959], [1.624, 3.308, 18.009], [3.229, 5.956, 19.366], [3.254, 5.665, 21.477], [6.568, 2.063, 17.826], [5.008, 9.503, 21.956], [3.257, 3.138, 21.667], [6.756, 8.39, 21.674], [3.253, 10.914, 21.472], [5.015, 8.472, 18.037], [10.247, 5.855, 19.271], [1.504, 10.872, 23.425], [1.507, 8.065, 23.485], [1.371, 1.74, 19.232], [8.608, 2.818, 16.042], [1.506, 9.502, 21.955], [8.738, 1.744, 19.036], [8.506, 4.258, 21.962], [10.242, 10.964, 19.406], [8.507, 8.066, 23.487], [5.007, 4.254, 21.959], [1.563, 4.496, 19.788], [8.281, 3.347, 17.868], [1.508, 2.814, 23.484], [10.255, 6.919, 23.062], [6.758, 3.14, 21.673], [6.685, 7.302, 17.739], [8.496, 8.506, 17.802], [6.757, 6.918, 23.063], [10.256, 3.142, 21.671], [1.505, 5.623, 23.43], [8.387, 8.584, 15.935], [5.008, 3.246, 18.352], [4.987, 4.549, 19.859], [3.256, 8.388, 21.669], [3.294, 4.55, 17.8], [8.506, 9.507, 21.959], [2.662, 11.302, 16.427], [7.145, 6.387, 15.132], [2.928, 3.662, 10.776], [2.136, 0.845, 12.991], [9.855, 0.926, 13.926], [10.126, 2.027, 15.451], [3.463, 5.874, 15.334], [3.455, 2.038, 17.784], [1.47, 7.031, 19.591], [10.528, 7.666, 14.755], [6.806, 10.898, 15.384], [1.293, 2.218, 16.28], [1.79, 5.631, 13.24]]}, "run_times": ["melt and quench of 2 cells with the learned potential PET-MAD, 64 runs (157 atoms): 2,213 to 6,063 s each on 4 vCPUs (AMD EPYC, Intel Xeon).", "r²SCAN relaxation, 122 runs (157 atoms): 121 to 1,077 s each on 16 vCPUs (AMD EPYC, Intel Xeon).", "HSE06 single point, 4 runs (157 atoms): 434 to 821 s each on 16 vCPUs (AMD EPYC, Intel Xeon)."]}